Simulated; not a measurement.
{"formula": "Cr2O3", "space_group": "R-3c", "property": "a first look at the mean thermal expansion and, from orthorhombic up, each axis's", "method": {"name": "quasi-harmonic phonons in a learned potential, starting from the crystal as relaxed in r²SCAN+U (U = 1 eV on Cr)", "program": "the learned potential PET-OMat", "settings": {"potential": "PET-OMat"}, "run_in": "PET-OMat", "by_quantity": ["bulk modulus: PET-OMat, Reuss's bound at 300 K, on a structure that the potential relaxed and DFT didn't", "Grüneisen parameter: PET-OMat, quasi-harmonic to first order, on a structure that the potential relaxed and DFT didn't, at 300 K", "heat capacity: PET-OMat, quasi-harmonic to first order, at constant pressure, on a structure that the potential relaxed and DFT didn't, at 300 K", "linear thermal expansion: PET-OMat, quasi-harmonic to first order, on a structure that the potential relaxed and DFT didn't, at 300 K; a mean over directions", "mean linear thermal expansion: PET-OMat, quasi-harmonic to first order, on a structure that the potential relaxed and DFT didn't; a mean over directions"], "in_general": "The potential, not DFT, relaxes the crystal, whose phonons are calculated with it pulled and pushed. Grüneisen's relation gives the expansion, at the volume of 0 K. A potential's phonons can change erratically with strain. Which axis expands most is often wrong. The potential gives the forces and stresses. Our own scripts relax the crystal and take its compliance and force constants by finite differences, phonopy interpolates those, and the scripts sum over the modes.", "caveats": ["The phonons are on a dense mesh, with the crystal pulled and pushed a little. The axes are those of its cell in R-3c, with a = 5.09 and c = 13.78 Å. The values along them are very unsure: the length of our pulls alone can part two equivalent directions by 10 × 10⁻⁶/K, as it did when hcp Zr was treated as orthorhombic. It leaves out electrons, spins, defects, melting and other changes of phase, and any anharmonicity beyond the modes' shift with strain.", "This first-order formula was chosen here over the full quasi-harmonic one because it matched measured expansions better, and this crystal may have been among those compared."]}, "structure": {"cell": {"a": 4.966, "c": 13.635}, "sites": [["Cr", "12c", 0, 0, 0.1525], ["O", "18e", 0.3057, 0, 0.25]], "relaxed_in": "r²SCAN+U (U = 1 eV on Cr)", "starting_structure": "a measured one from the Crystallography Open Database"}, "values": {"mean_linear_thermal_expansion_at_300_K_by_a_learned_potential_in_10⁻⁶/K": 6.1, "mean_linear_thermal_expansion_from_300_to_1000_K_by_a_learned_potential_in_10⁻⁶/K": 7.9, "mean_Grüneisen_parameter_at_300_K_by_a_learned_potential": 1.19, "thermal_pressure_coefficient_at_300_K_by_a_learned_potential_in_MPa/K": 3.49, "Reuss_bulk_modulus_at_300_K_by_a_learned_potential_in_GPa": "188.4 (and 196.4 at 0 K without vibrations)", "heat_capacity_at_constant_pressure_at_300_K_by_a_learned_potential_in_J/(K·mol_of_atoms)": 18.4, "thermal_expansion_along_a_at_300_K_by_a_learned_potential_in_10⁻⁶/K": 4.7, "thermal_expansion_along_b_at_300_K_by_a_learned_potential_in_10⁻⁶/K": 4.7, "thermal_expansion_along_c_at_300_K_by_a_learned_potential_in_10⁻⁶/K": 9.0}, "notes_on_the_results": {"notes": ["Thermal expansion, quasi-harmonic to first order, in the learned potential PET-OMat, which learned PBE. The potential itself relaxed the crystal, to 10.30 Å³ per atom, and every value here is for that structure, which DFT didn't relax. The phonons are on a dense mesh, with the crystal pulled and pushed a little. The axes are those of its cell in R-3c, with a = 5.09 and c = 13.78 Å. The values along them are very unsure: the length of our pulls alone can part two equivalent directions by 10 × 10⁻⁶/K, as it did when hcp Zr was treated as orthorhombic. It leaves out electrons, spins, defects, melting and other changes of phase, and any anharmonicity beyond the modes' shift with strain. PET-OMat learned the oxides and fluorides of Cr with a Hubbard U. PET-OMat takes no spins as input, and learned mostly from parallel ones.", "At 300 K the mean linear coefficient is 6.1 × 10⁻⁶/K: 4.7 across c and 9.0 along c. The mean coefficient is 1.1 at 100 K, 4.2 at 200 K, 7.1 at 400 K, 7.7 at 500 K, 8.3 at 700 K, 8.6 at 1000 K and 8.7 at 1300 K, and averages 7.9 from 300 to 1000 K. The modes and the stiffness are kept as at 0 K, so a real crystal's coefficient usually rises further when hot.", "At 300 K the coefficient is the mean Grüneisen parameter, 1.19, times the heat capacity, 2.92 J/(K cm³), over three times the bulk modulus, 190.2 GPa by Reuss's bound, all at the volume that zero-point motion gives at 0 K. The first two multiply to the thermal pressure coefficient, by which the pressure rises at fixed volume: 3.49 MPa/K.", "The lowest third of the modes, at 237 cm⁻¹ on average and with 77% of their kinetic energy on Cr, have a Grüneisen parameter of 0.78, and add 1.6 × 10⁻⁶/K to the mean coefficient. For the middle third (407 cm⁻¹, 68% on O) those are 1.26 and 2.2, and for the highest (559 cm⁻¹, 89% on O) 1.76 and 2.3.", "If the cell were held, the thermal pressure would grow by 3.28 across c and 3.83 along c, in MPa/K. The compliances that turn that into strain, at the volume of 0 K, are S₁₁ + S₁₂ = 2.83, S₁₃ = −1.20 and S₃₃ = 4.41 per TPa.", "Zero-point motion changes the static crystal's volume by +0.85%, and warming to 300 K by a further +0.25%. That takes the bulk modulus from the static crystal's 196.4 GPa to 188.4. The heat capacity at 300 K is 18.3 J/(K·mol of atoms) at constant volume, and 18.4 at constant pressure."]}, "run_times": {"this_calculation": ["The learned potential PET-OMat, relaxation (10 atoms): 9 s on 4 vCPUs (AMD EPYC).", "The learned potential PET-OMat, relaxation, and quasi-harmonic phonons in supercells (10-atom unit cell): 57 s on 4 vCPUs (AMD EPYC).", "Together these used 4.4 vCPU-minutes."]}}